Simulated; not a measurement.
{"formula": "RbAg2F4", "space_group": "C2/c", "property": "Bader charges", "method": {"name": "r²SCAN, with Bader's analysis of the density", "program": "our DFT code", "known_error": "In our tests on over 100 crystals, our DFT code's and VASP's mean charges of an element differed by 0.01 e in the median, and by about 0.3 e at most, in perchlorates, where our DFT code's match a calculation with all the electrons."}, "notes": ["Sites are numbered by element in the order of the structure's list, and are given only where an element's atoms differ by 0.05 e or more.", "A Bader charge is not an oxidation state: in a salt it's usually smaller, and in an alloy it also counts how the atoms share the space.", "Our own script averages the atoms' charges, and gives any maximum of the density on a bond between two like atoms of a non-metal or metalloid to those atoms.", "The remaining notes are on the crystal's structure and ground state.", "r²SCAN can choose the wrong magnetic order, or give one to a crystal that really has none."], "caution": "The crystal's structure or ground state is in some doubt; see the notes after the results.", "structure": {"cell": {"a": 8.715, "b": 11.734, "c": 6.057, "beta": 128.9}, "sites": [["Rb", "4e", 0, 0.38, 0.25], ["Ag", "4a", 0, 0, 0], ["Ag", "4c", 0.25, 0.25, 0], ["F", "8f", 0.1134, 0.1836, 0.5942], ["F", "8f", 0.2126, 0.4176, 0.8501]], "relaxed_in": "r²SCAN", "starting_structure": "a calculated one from the Alexandria database"}, "values": {"mean_charges_e": {"Rb": 0.91, "Ag": 0.97, "F": -0.71}, "charges_of_unlike_sites_e": {"Ag1": 0.8, "Ag2": 1.14}, "mean_basin_volumes_Å3": {"Rb": 24.8, "Ag": 18.1, "F": 14.9}}, "ground_state": {"method": "r²SCAN", "program": "our DFT code", "energy_above_hull_meV_per_atom": 45, "magnetic_order": "antiferromagnetic", "kind_of_order_is_decided_in_this_method": false}, "notes_on_the_results": {"notes": ["The remaining notes are on the crystal's structure and ground state.", "The crystal's relaxation began in space group I4_1/a with 14 atoms in the primitive cell, and didn't keep that symmetry.", "Against the structure on which the magnetic orders were first compared, the lowest one's relaxation strains the crystal by up to 8.0% and shifts atoms by up to 0.13 Å.", "Without a U, the gap in r²SCAN of a compound with moments on an open d shell can be several times too narrow."]}, "run_times": {"this_property": ["Our DFT code, r²SCAN single point with Bader charges (28 atoms, 216 k-points, spin-polarised): 5.2 min on 16 vCPUs (Intel Xeon)."]}}